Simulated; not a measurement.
{"formula": "GdPdBi", "space_group": "F-43m", "property": "the elastic constants, and the bulk, shear and Young's moduli", "method": {"name": "small strains, starting from the crystal as relaxed in vdW-DF2", "program": "VASP 6.6.1", "run_in": "vdW-DF2", "as_run": ["VASP strained the relaxed crystal, in vdW-DF2."], "in_general": "The cell is strained slightly along each independent direction, its atoms are relaxed, and the elastic constants are read from the stresses, in the ground state's own method and magnetic order. The moduli are Hill's means for a dense polycrystal at 0 K. They say how a perfect crystal gives at first, and nothing of when it yields or breaks. Our DFT code, VASP or ABINIT gives the forces and stresses, and our own scripts fit the constants to them. Outside our DFT code they also relax the atoms, and they correct VASP's stress for its cutoff."}, "notes": ["VASP strained the relaxed crystal, in vdW-DF2."], "structure": {"cell": {"a": 6.998}, "sites": [["Gd", "4a", 0, 0, 0], ["Pd", "4c", 0.25, 0.25, 0.25], ["Bi", "4b", 0.5, 0.5, 0.5]], "relaxed_in": "vdW-DF2", "starting_structure": "a calculated one from the Materials Project"}, "values": {"bulk_modulus_in_GPa": 59, "shear_modulus_in_GPa": 24, "Young's_modulus_in_GPa": 65}, "notes_on_the_results": {"notes": ["Elastic constants in GPa (atoms relaxed under strains of about 2%, averaged over magnetic domains): C₁₁ = 89.4, C₁₂ = 44.4, C₄₄ = 25.9.", "A polycrystal, by Hill's mean: bulk modulus 59.4 GPa, shear modulus 24.5 GPa, Young's modulus 64.5 GPa, Poisson's ratio 0.32."]}, "run_times": {"this_calculation": ["The learned potential PET-OMat, finite-difference Hessian to precondition DFT's relaxation, 5 runs (6 atoms): 8 to 9 s each on 4 vCPUs (AMD EPYC), summing to 42 s.", "VASP, vdW-DF2 relaxation in a fixed cell for the elastic constants, 5 runs (6 atoms, 14×14×14 k-mesh, spin-polarised): from 24 min (2 steps) to 2.3 h (3 steps) on 16 vCPUs (AMD EPYC), summing to 9.0 h.", "Together these used 144 vCPU-hours."]}}